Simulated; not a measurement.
{"formula": "C9H10NO9Tb", "space_group": "P-1", "property": "Bader charges", "method": {"name": "r²SCAN+rVV10, with Bader's analysis of the density", "program": "our DFT code", "known_error": "In our tests on ten compounds of lanthanides with 4f in the core, our DFT code's charge on the lanthanide was 0.03 to 0.08 e higher than VASP's, and no other element's differed by more."}, "notes": ["Sites are numbered by element in the order of the structure's list, and are given only where an element's atoms differ by 0.05 e or more.", "A Bader charge is not an oxidation state: in a salt it's usually smaller, and in an alloy it also counts how the atoms share the space.", "Our own script averages the atoms' charges, and gives any maximum of the density on a bond between two like atoms of a non-metal or metalloid to those atoms.", "The remaining notes are on the crystal's structure and ground state.", "Tb is calculated as trivalent, with its 4f electrons held in the core, so their moment and levels are left out. Its PAW file is pslibrary's, regenerated with an added f projector that was set by agreement with VASP.", "Tb's filled 4f level can really lie above the anions' bands, and narrow the gap greatly.", "The gap in r²SCAN+rVV10 is usually too narrow, unless a real 4f level lies inside it."], "structure": {"cell": {"a": 7.201, "b": 8.434, "c": 10.33, "alpha": 106.21, "beta": 98.79, "gamma": 94.41}, "sites": [["N", "2i", 0.1738, 0.046, 0.4157], ["H", "2i", 0.026, 0.6397, 0.6318], ["H", "2i", 0.0305, 0.7399, 0.2613], ["H", "2i", 0.1024, 0.0448, 0.3215], ["H", "2i", 0.173, 0.6371, 0.3599], ["H", "2i", 0.1625, 0.5001, 0.6095], ["H", "2i", 0.2731, 0.7379, 0.2528], ["H", "2i", 0.3395, 0.3196, 0.7248], ["H", "2i", 0.3391, 0.7897, 0.587], ["H", "2i", 0.3983, 0.3475, 0.2006], ["H", "2i", 0.4148, 0.4526, 0.1021], ["Tb", "2i", 0.2631, 0.7425, 0.9068], ["C", "2i", 0.0315, -0.0013, 0.0743], ["C", "2i", 0.0876, 0.4622, 0.0249], ["C", "2i", 0.1705, 0.7448, 0.3214], ["C", "2i", 0.213, 0.1998, 0.5129], ["C", "2i", 0.2186, 0.9007, 0.4378], ["C", "2i", 0.3048, 0.2018, 0.6451], ["C", "2i", 0.3062, 0.9039, 0.5662], ["C", "2i", 0.3477, 0.0562, 0.6707], ["C", "2i", 0.4367, 0.0586, 0.8132], ["O", "2i", 0.0556, 0.922, 0.8369], ["O", "2i", 0.0645, 0.3602, 0.0896], ["O", "2i", 0.1368, 0.6016, 0.6771], ["O", "2i", 0.165, 0.3265, 0.4804], ["O", "2i", 0.1648, 0.9179, 0.0963], ["O", "2i", 0.242, 0.5123, -0.0037], ["O", "2i", 0.4485, 0.9199, 0.8361], ["O", "2i", 0.5088, 0.5871, 0.8281], ["O", "2i", 0.4938, 0.1974, 0.8998]], "relaxed_in": "r²SCAN+rVV10", "starting_structure": "a measured one from the Crystallography Open Database"}, "values": {"mean_charges_e": {"N": -1.33, "H": 0.35, "Tb": 2.32, "C": 0.78, "O": -1.27}, "charges_of_unlike_sites_e": {"H1": 0.65, "H2": 0.04, "H3": 0.51, "H4": 0.06, "H5": 0.65, "H6": 0.08, "H7": 0.13, "H8": 0.1, "H9": 0.61, "H10": 0.65, "C1": 1.75, "C2": 1.74, "C3": -0.01, "C4": 1.34, "C5": 0.45, "C6": -0.03, "C7": 0.02, "C8": -0.03, "C9": 1.77, "O1": -1.27, "O2": -1.26, "O3": -1.3, "O4": -1.27, "O5": -1.27, "O6": -1.27, "O7": -1.3, "O8": -1.23, "O9": -1.28}, "mean_basin_volumes_Å3": {"N": 13.3, "H": 4.1, "Tb": 13.3, "C": 7.8, "O": 16.1}}, "ground_state": {"method": "r²SCAN+rVV10", "program": "our DFT code", "energy_above_hull_meV_per_atom": 116, "magnetic_order_without_4f_moments": "none"}, "notes_on_the_results": {"notes": ["The basins leave out 4% of the cell, where the density is under 0.001 electrons per bohr³.", "The remaining notes are on the crystal's structure and ground state.", "Its volume ends 8% smaller than in the measured structure from which it began. The calculation leaves out thermal and zero-point expansion."]}, "run_times": {"this_property": ["Our DFT code, r²SCAN+rVV10 single point with Bader charges (60 atoms, 75 k-points): 59 s on 16 vCPUs (AMD EPYC)."]}}